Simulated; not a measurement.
{"property": "XPS core-level shifts at a defect", "host": "bulk 2H-WS₂", "formula": "WS2", "space_group": "P6_3/mmc", "defect": "C on a site of S next to a vacancy of W", "symbol": "C_S–v_W(0)", "charge": 0, "series": ["Core-level shifts of C in bulk 2H-WS₂", "Core-level shifts of the host's atoms around a guest on a site of S next to a vacancy of W in bulk 2H-WS₂"], "method": "Every value is calculated by DFT, and not measured, in the plane-wave PAW program VASP 6.6.1. The cell has 120 sites, on the measured lattice (Schutte et al., Journal of Solid State Chemistry, 1987, doi:10.1016/0022-4596(87)90057-0), with one mean-value k-point, a cutoff of 410 eV and the PAW files C, S_GW and W_sv. The start is the lowest state of this charge in an earlier search of many sites, shapes and spins, in r²SCAN and HSE06. Its relaxation is in the meta-GGA r²SCAN, as a closed shell. That state's bonds, charges and core levels are used to choose at most three atoms, within 5.5 Å of the defect. On that structure, r²SCAN, the screened hybrid HSE06 and the GGA PBEsol give each one's binding energy as the difference of two total energies (ΔSCF), without and with a whole core hole. Its electron leaves the cell, the valence electrons relax, and the atoms and the other core electrons are held. The hole has no spin, and there is no spin–orbit coupling. Such an energy holds a constant of the PAW file, so only its shift is given, from a reference in the same supercell. Our own code aligns each cell with the perfect one by its far atoms' core levels, and takes out the potential of a charged defect's images, as Kumagai and Oba's point charges (Phys. Rev. B 89, 195205) in the crystal's calculated static permittivity. Bader charges are from critic2, with the smooth valence density summed in the whole density's basins, so they can differ from all-electron ones. The warm-ups start from neutral atoms' density, which in a charged cell draws a harmless warning from VASP's mixer (BRMIX).", "definitions": "A positive shift is to a higher binding energy. It's that between two peaks of one sample, with one Fermi level, in the limit of few defects. A defect that moves the Fermi level also moves all the peaks together, which isn't counted. A charged defect's own potential is counted, with no screening by free carriers or by a nearby defect of the other sign. The initial-state part is from the Kohn–Sham core level in the ground state, and the screening part is the rest, which is negative where the electrons screen the hole better than at the reference. The final state is the one that an SCF with a closed shell reached, and there are no satellites, widths or intensities. Few atoms lie beside a dilute defect, so a shift doesn't show that its peak could be seen. A small v is a vacancy.", "lab_check": "This method missed its lab check, whose mark was a mean miss of 25%. On 36 shifts of a host's atom with one or two known bonds changed, r²SCAN's mean miss was 0.63 eV, or 56% of the measured shifts' mean size (59% in HSE06 and 52% in PBEsol). Of the 34 that were measured at 0.3 eV or more, it gave 33 the right sign and 1 almost no shift, but it gave the smaller shift of Si–H in silicon the wrong sign. All are lines of O, C, Si, Ge or As, so no metal's line was checked, and none was measured at a lone defect in a bulk crystal. They are of the same bond at a surface, at an interface or in a film, where its strain, screening and charge differ. Our shift was too large in 13 of the 14 where our defect was charged (mostly O–H), and too small in 15 of the 22 where it was neutral. On 6 shifts between two forms of a guest, mostly in heavily doped or implanted samples, r²SCAN's mean miss was 2.55 eV (89%), with every sign right. Most of that miss is from two shifts in SiO₂ between forms of opposite charge, which it made about 2.5 times too large.", "known_error": "In our tests in r²SCAN, a cell about twice as large moved 35 shifts at 16 charged defects by a mean 0.02 eV (1.5% of their mean size) and at most 0.08, and 12 shifts at 6 neutral ones by a mean 0.04 eV (6%) and at most 0.15, at a deep defect in silicon. A cutoff of 600 eV with harder PAW files for the light elements moved 20 shifts by a mean 0.01 eV (0.7%). Like atoms' core levels in the perfect cells differ by up to 0.04 eV, and mostly by under 0.01, so a shift of under 0.1 eV means little. Searching 61 defects again, with three times the random moves, found a lower state at 7 of their 183 stable charges (4%).", "notes": ["In our tests on a few gas molecules, the frozen core of this PAW file for S made S 2p shifts about 6% larger than all-electron ΔSCF's in PySCF."], "lines": [{"line": "C 1s", "atom": "C1", "which": "the defect's own C", "neighbours_in_r²SCAN": "3 S at 1.79 to 1.81 Å and 2 W at 2.21 to 2.62 Å", "Bader_charge_in_r²SCAN_e": -0.57, "against": "the line of C_S(-2) in the same crystal", "shift_eV": {"r²SCAN": 5.04, "HSE06": 5.17, "PBEsol": 4.77}, "agreement_between_methods": "The three methods agree on the sign. They span 0.40 eV, or 8% of their mean size.", "parts_in_r²SCAN_eV": {"initial_state": 4.73, "screening": 0.31}, "alignment_and_images_included_in_r²SCAN_eV": 0.46, "reference_sites_in_r²SCAN": [{"neighbours": "3 W at 2.03 Å", "Bader_charge_e": -1.1}]}, {"line": "S 2p", "atom": "S2", "which": "the S whose bonds the defect changes most, or one of several such, which is on or near a site of its own, 1.6 Å from the nearest part of the defect", "neighbours_in_r²SCAN": "1 C at 1.80 Å and 2 W at 2.44 to 2.49 Å", "Bader_charge_in_r²SCAN_e": -0.19, "against": "the line of S in the perfect crystal", "shift_eV": {"r²SCAN": 1.05, "HSE06": 1.07, "PBEsol": 0.97}, "agreement_between_methods": "The three methods agree on the sign. They span 0.10 eV, or 10% of their mean size.", "parts_in_r²SCAN_eV": {"initial_state": 0.99, "screening": 0.06}, "alignment_and_images_included_in_r²SCAN_eV": -0.17, "reference_sites_in_r²SCAN": [{"neighbours": "3 W at 2.40 Å", "Bader_charge_e": -0.69}]}, {"line": "W 4f", "atom": "W8", "which": "the W whose bonds the defect changes most, or one of several such, which is on or near a site of its own, 2.5 Å from the nearest part of the defect", "neighbours_in_r²SCAN": "5 S at 2.26 to 2.39 Å", "Bader_charge_in_r²SCAN_e": 1.28, "against": "the line of W in the perfect crystal", "shift_eV": {"r²SCAN": -0.42, "HSE06": -0.41, "PBEsol": -0.4}, "agreement_between_methods": "The three methods agree on the sign. They span 0.02 eV, or 5% of their mean size.", "parts_in_r²SCAN_eV": {"initial_state": -0.32, "screening": -0.1}, "alignment_and_images_included_in_r²SCAN_eV": -0.17, "reference_sites_in_r²SCAN": [{"neighbours": "6 S at 2.40 Å", "Bader_charge_e": 1.38}]}], "structure_in_r²SCAN": {"shape": "One C lies between the sites, with 3 S at 1.79 to 1.81 Å and 2 W at 2.21 to 2.62 Å. A 6-fold site of W is empty, 1.17 Å from the C. A 3-fold site of S is empty, 3.52 Å from the C. The two empty sites are 2.40 Å apart.", "largest_force_eV_per_Å": 0.03, "triplet_above_the_closed_shell_at_this_structure_and_k_point_eV": 0.55, "nearest_and_most_shifted_atoms": {"columns": "atom, x, y and z (Å from the defect's middle), Bader charge (e), and initial-state shift (eV; C 1s, S 2p and W 4f) from its own site in the perfect crystal, or for one of the defect's own atoms from its reference", "rows": ["C1 1.036 -0.802 -0.834 -0.57 +4.73", "S2 0.229 -1.306 0.694 -0.19 +0.99", "S3 0.306 -1.888 -2.062 -0.21 +0.89", "S4 1.677 0.663 -1.672 -0.22 +1.02", "S5 -1.206 0.796 -1.650 -0.68 -0.27", "W6 1.870 -2.805 -0.431 +1.41 +0.22", "W7 -1.373 2.681 -0.394 +1.27 -0.31", "W8 -2.947 -0.030 -0.469 +1.28 -0.32", "S9 1.961 0.880 1.325 -0.65 -0.95", "W10 3.484 -0.071 -0.277 +1.46 +0.19", "S11 3.517 -1.883 -1.931 -0.67 +0.06", "S12 0.193 3.490 1.246 -0.72 -0.01", "S13 -2.844 -1.787 1.146 -0.72 -0.01", "W14 -1.363 -2.726 -0.496 +1.37 -0.06", "W15 1.816 2.643 -0.267 +1.41 -0.09", "S16 -4.435 0.870 1.178 -0.70 -0.12"]}, "references": {"C_S(-2)": "One C lies 0.49 Å from a 3-fold site of S, with 3 W at 2.03 Å."}, "primitive_cell_Å": ["3.1530 0.0000 0.0000", "-1.5765 2.7306 0.0000", "0.0000 0.0000 12.3230"], "supercell_matrix": [[0, -4, 0], [1, 0, 1], [-5, -3, 0]], "nearest_image_Å": 12.6}, "run_times": ["r²SCAN relaxation in VASP, with core levels and a triplet's single point, 2 runs (119 to 120 atoms): 663 to 1,034 s each on 16 vCPUs (AMD EPYC).", "r²SCAN relaxation of the perfect cell in VASP, with core levels (120 atoms): 314 s on 16 vCPUs (AMD EPYC).", "r²SCAN single point in VASP, and its Bader charges in critic2, 3 runs (119 to 120 atoms): 216 to 283 s each on 16 vCPUs (AMD EPYC).", "r²SCAN single points without a core hole and with each, in VASP, from a semilocal warm-up, 4 runs (119 to 120 atoms): 238 to 720 s each on 16 vCPUs (AMD EPYC, Intel Xeon).", "HSE06 single point without a core hole, in VASP, from a semilocal warm-up, 3 runs (119 to 120 atoms): 916 to 1,597 s each on 16 vCPUs (AMD EPYC, Intel Xeon).", "HSE06 single point with a core hole, in VASP, from a semilocal warm-up, 6 runs (119 to 120 atoms): 984 to 2,239 s each on 16 vCPUs (AMD EPYC, Intel Xeon).", "PBEsol single points without a core hole and with each, in VASP, from a semilocal warm-up, 4 runs (119 to 120 atoms): 229 to 698 s each on 16 vCPUs (AMD EPYC, Intel Xeon).", "PBEsol single point without a core hole, in VASP, from a semilocal warm-up (120 atoms): 103 s on 16 vCPUs (AMD EPYC)."]}